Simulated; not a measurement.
{"formula": "Sr2In2O5", "space_group": "Ima2", "property": "point defect", "of": {"defect": "Sm on Sr's site"}, "method": {"name": "HSE06 supercell at one k-point, with the atoms held where r²SCAN left them after a search in PBEsol, and corrected for its size, with the 4f electrons of Sm held in the core, as many as Sm³⁺ has", "program": "VASP 6.6.1, with our DFT code for the band gap and the permittivities, and pydefect 0.10.1 for the correction", "known_error": "This sort of defect wasn't checked systematically, but donors' levels deeper than 0.1 eV were 0.3 eV from measured ones on average, and anion vacancies' 0.5 eV; any level at which the 4f shell of Sm gains or loses an electron is missing, and so is any charge that needs one."}, "notes": ["Charges from +1 to −1 were calculated, in a supercell of 90 atoms whose images lie 12.2 Å apart. There, at one mean-value k-point, away from Γ, VASP relaxed eight defect structures with PBEsol, and then, with r²SCAN, the best at each charge that the defect held. A relaxation stops, often at its first step in the second functional, once it is predicted to gain under 4 meV more in the first or 8 meV in the second, and that gain is counted. One that runs out of steps may have up to 50 meV left. The size correction (after Kumagai and Oba) uses a static permittivity of 11.4 to 15.8 by axis.", "Only the nearest neighbours are listed, so longer bonds may be left out.", "A shallow level's depth isn't the hybrid's own, since the model takes its mass and permittivity from the study in r²SCAN.", "The remaining notes are on the crystal's structure and ground state.", "The gap of an oxide of Zn, Cd, In or tetravalent Sn in r²SCAN is often half the real one."], "caution": "Some of these results are doubtful; see the notes after them.", "values": {"host_band_gap_eV": 2.3, "stable_charges": [1, 0], "transition_levels": [{"charges": "+1/0", "above_valence_band_eV": 2.28, "below_conduction_band_eV": 0.03, "kind": "shallow donor"}]}, "structure": {"cell": {"a": 15.862, "b": 6.066, "c": 5.837}, "sites": [["Sr", "8c", 0.107, 0.025, 0], ["In", "4a", 0, 0, 0.4866], ["In", "4b", 0.25, 0.5634, 0.028], ["O", "4b", 0.25, 0.6178, 0.3858], ["O", "8c", 0.0161, 0.7442, 0.2403], ["O", "8c", 0.1385, 0.0782, 0.4436]], "relaxed_in": "r²SCAN", "starting_structure": "a measured one from the Crystallography Open Database"}, "ground_state": {"method": "r²SCAN", "program": "our DFT code", "energy_above_hull_meV_per_atom": 46, "magnetic_order": "none"}, "notes_on_the_results": {"notes": ["VASP then ran HSE06 on two of the defect's structures and on the perfect cell, with the atoms held. Those are the states that were stable in r²SCAN or might become so, and the hybrid hasn't tested any other charge. The valence-band top is the perfect cell's highest level, moved by r²SCAN's step from its k-point to the true top, and the gap of 2.3 eV is HSE06's by our DFT code.", "As the Fermi level rises through the gap, the defect's charge goes from +1 to 0. (+1/0) is shallow: no deeper state of its electron was found, and a hydrogen-like model with a calculated band mass of 0.33 free-electron masses binds it by roughly 0.027 eV. No negative state was found to be stable in the gap.", "Counting from the valence-band top, the study from r²SCAN's energies, in the same gap, has (+1/0) shallow, about 0.027 eV from the conduction-band bottom by a hydrogen-like model.", "At a charge of +1, it has 7 O at 2.36 to 2.57 Å, where Sr had 7 O at 2.48 to 2.81 Å.", "In HSE06 some of the charge is in a band at a charge of 0, so that state is left out.", "The 4f electrons of Sm are held in the core, so any band edge, level or trapping that they would bring is left out. At a charge of −1 the extra electrons spread widely from each of the search's usual starting structures that settled in PBEsol, whose conduction band lies too low. So four distorted starting structures were relaxed again at a k-point where that band lies 0.41 eV higher. None gave a settled structure with those electrons localised in the gap. A DX centre isn't ruled out.", "These further numbers aren't settled. A state at a charge of 0 isn't counted, since some of the charge is in a band. If it is counted, then by HSE06's own states, at +1 and 0, (+1/0) lies 0.42 eV inside the conduction band. The energy of so spread an electron depends on the cell. At its one k-point, the perfect crystal's lowest empty level lies 0.63 eV above the conduction-band bottom, and the electron gains up to 0.09 eV by exchange with itself."]}, "run_times": {"this_property": ["Our DFT code, r²SCAN single point (18 atoms, 32 k-points): 14 s on 4 vCPUs (Intel Xeon 6975P-C).", "Our DFT code, HSE06 single point (18 atoms, 64 k-points): 2.0 min on 16 vCPUs (AMD EPYC).", "Our DFT code, r²SCAN single point with band energies (18 atoms, 64 k-points, bands at 4 k-points): 25 s on 4 vCPUs (Intel Xeon).", "Our DFT code, r²SCAN DFPT Γ-point phonons, permittivity and Born charges with their ground state (18 atoms, 120 k-points, further k-points of its own for the field's response): 1.8 min on 16 vCPUs (AMD EPYC).", "pydefect, finite-size charge corrections, 8 runs: 2 to 3 s each on 4 vCPUs, summing to 17 s.", "Its runs, timed or not, include those on the perfect crystal, and the semilocal search for the defect's structures."]}}